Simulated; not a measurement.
{"formula": "NaTi2O4", "space_group": "Pnma", "property": "plasma frequency and Fermi velocity", "method": {"name": "r²SCAN+U (U = 1.4 eV on Ti)", "program": "The DFT code and BoltzTraP2 26.3.1", "known_error": "In our tests on 28 metals, its plasma frequencies missed the measured ones by 13% in the median and were mostly too high, most of all in the magnets Fe and FeSn, at 1.7 and 2.6 times the measured."}, "notes": ["BoltzTraP2 interpolated the bands from 324 irreducible k-points. The sums over the Fermi surface are at 300 K, without spin–orbit coupling. The plasma frequency is Drude's, unscreened. All electrons are taken to have one mean free path λ, which isn't calculated. Correlations that make electrons heavier are left out.", "These figures depend on the U, and this method can leave a real Mott insulator metallic.", "These are the figures of the magnetic order that is given, and can change much with that order.", "The remaining notes are on the crystal's structure and ground state.", "A real form can lie above another if it is made at high pressure or temperature. DFT can also misrank two forms, as r²SCAN puts rutile above anatase, and hcp Co above bcc.", "r²SCAN+U can choose the wrong magnetic order, or give one to a crystal that really has none.", "A U can give moments to a compound with one d electron that really has none, as it does the metal SrVO₃, and VO₂, whose ions really pair."], "caution": "Some of these results are doubtful; see the notes after them.", "values": {"plasma_frequency_eV": 1.66, "rms_fermi_velocity_1e5_m_per_s": 2.71, "resistivity_times_mean_free_path_1e-16_ohm_m2": 48.0, "lowest_plasma_frequency_eV": 0.18, "highest_plasma_frequency_eV": 2.87, "resistivity_times_mean_free_path_along_best_axis_1e-16_ohm_m2": 16.1, "resistivity_times_mean_free_path_along_worst_axis_1e-16_ohm_m2": null, "spin_polarisation_of_current_percent": 100}, "structure": {"cell": {"a": 9.263, "b": 2.957, "c": 10.755}, "sites": [["Na", "4c", 0.2442, 0.25, 0.1519], ["Ti", "4c", 0.0665, 0.25, 0.3894], ["Ti", "4c", 0.0808, 0.25, 0.8953], ["O", "4c", 0.0792, 0.25, 0.5697], ["O", "4c", 0.2888, 0.25, 0.8486], ["O", "4c", 0.3878, 0.25, 0.5215], ["O", "4c", 0.4797, 0.25, 0.2806]], "relaxed_in": "r²SCAN+U (U = 1.4 eV on Ti)", "starting_structure": "a measured one from the Crystallography Open Database"}, "ground_state": {"method": "r²SCAN+U", "program": "dft", "energy_above_hull_meV_per_atom": 7, "magnetic_order": "ferromagnetic", "kind_of_order_is_decided_in_this_method": false}, "notes_on_the_results": {"notes": ["The plasma frequency is 2.87 eV along b, 0.19 along c and 0.18 along a, with a root mean square of 1.66.", "The resistivity times λ is 16.1 × 10⁻¹⁶ Ω m² along b, 3600 along c and 3800 along a, with a harmonic mean of 48.0. A product of over 999 isn't given as a value, since it is only rough, and the k-mesh's noise can make it far too low.", "The mean plasma frequency is 1.66 eV for the majority spin and 0.00 eV for the minority spin, which add in squares. In these sums the two spins have 0.15 and 0.00 states per eV and atom. With one relaxation time, the current's spin polarisation is 100%, in favour of the majority spin.", "A plasma frequency under 0.2 eV may be mostly the k-mesh's noise.", "Its free electrons move almost only along one direction. Such a metal often opens a gap by a Peierls distortion, which needs a larger cell or less symmetry than the relaxation allows.", "The remaining notes are on the crystal's structure and ground state.", "The crystal lies 7 meV per atom above another structure of this formula, one from the Materials Project in space group P2_1/c, which starts out like this one and relaxes to a lower minimum.", "The magnetic order is undecided, since the lowest states are too close to rank with confidence.", "The ground state's Fermi level lies about 1.0 eV above a gap of about 2.3 eV, with 4 electrons between them for every 28 atoms.", "The crystal comes out as a metal with its U, which suits insulators: a U favours moments, and an order of charges or orbitals that would open a gap can be missed."]}, "run_times": {"this_property": ["r²SCAN+U single point with band energies, 5 runs (28 atoms, 336 k-points, spin-polarised): from 45 s (bands at 60 k-points) to 96 s (bands at 320 k-points) on 16 vCPUs (AMD EPYC), summing to 6.4 min.", "BoltzTraP2, band interpolation and Boltzmann transport, 3 runs (28 atoms, 8 bands): from 3 s (60 irreducible k-points) to 3 s (324 irreducible k-points) on 4 vCPUs (AMD EPYC), summing to 9 s.", "Together these used 1.7 vCPU-hours."]}}